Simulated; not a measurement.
{"series": "Loss of X from SbX as a radical, in the gas", "what_changes": "the ligand X", "about": "These values are gathered from the members' own records, and the series may have further members that aren't given here. A pair of members is compared in the methods that have both. The methods disagree on it if two put it in opposite orders, each by more than any stated margin, and it's otherwise too close to tell if one is within that margin. Signs are counted likewise. A percentage is null where the mean size is within the margin. Agreement between methods doesn't show that they're right.", "quantities": [{"quantity": "the reaction's enthalpy at 298 K, in kJ/mol", "methods_and_checks": ["Single points, in Gaussian bases, on PBE0-D3(BJ) structures, with shared vibrational and spin–orbit terms. CCSD(T) is in a triple-zeta basis, with MP2's correction to quadruple zeta. A member may never have been made. The check that follows covers only the members that are marked as within it. On 36 measured main-group bond enthalpies (nearly all to H, halogens or alkyls, and none of them to Ga or In), ωB97M-V is off by a mean of 10 kJ/mol (3.1%), and passes the marks that were set beforehand."], "members": [{"member": "SbH (X = H)", "note": "It's within the check.", "ωB97M-V": 246.6, "PBE0-D3(BJ)": 241.1, "r²SCAN-D4": 247.7, "ωB97M(2)": 242.9, "CCSD(T)": 238.8}, {"member": "SbMe (X = Me)", "note": "It's within the check.", "ωB97M-V": 209.7, "PBE0-D3(BJ)": 209.3, "r²SCAN-D4": 197.3, "ωB97M(2)": 208.7, "CCSD(T)": 198.4}, {"member": "SbEt (X = Et)", "note": "It's within the check.", "ωB97M-V": 191.4, "PBE0-D3(BJ)": 190.4, "r²SCAN-D4": 178.1, "ωB97M(2)": 193.7, "CCSD(T)": 185.9}, {"member": "SbF (X = F)", "note": "It's within the check.", "ωB97M-V": 405.8, "PBE0-D3(BJ)": 397.4, "r²SCAN-D4": 410.2, "ωB97M(2)": 400.7, "CCSD(T)": 388.5}, {"member": "SbCl (X = Cl)", "note": "It's within the check.", "ωB97M-V": 308.2, "PBE0-D3(BJ)": 310.6, "r²SCAN-D4": 314.3, "ωB97M(2)": 300.1, "CCSD(T)": 287.5}, {"member": "SbBr (X = Br)", "note": "It's within the check.", "ωB97M-V": 249.4, "PBE0-D3(BJ)": 263.2, "r²SCAN-D4": 267.0, "ωB97M(2)": 252.6, "CCSD(T)": 242.3}, {"member": "SbI (X = I)", "note": "It's within the check.", "ωB97M-V": 192.7, "PBE0-D3(BJ)": 211.5, "r²SCAN-D4": 211.3, "ωB97M(2)": 199.4, "CCSD(T)": 190.1}, {"member": "Sb(NMe2) (X = NMe2, dimethylamido)", "note": "In ωB97M-V the broken-symmetry singlet (a mixture of spins, with ⟨S²⟩ = 0.74 in ωB97M-V) of Sb(NMe2) is only 7 kJ/mol higher, which is too little to be sure of its spin.", "ωB97M-V": 184.5, "PBE0-D3(BJ)": 183.2, "r²SCAN-D4": 175.1, "ωB97M(2)": 189.8, "CCSD(T)": 179.0}, {"member": "Sb(OH) (X = OH, hydroxo)", "ωB97M-V": 300.2, "PBE0-D3(BJ)": 295.1, "r²SCAN-D4": 299.4, "ωB97M(2)": 301.0, "CCSD(T)": 288.3}], "agreement": {"margin": 4.0, "all methods": {"on_each_member's_sign": {"agree": 9, "disagree": 0}, "on_each_pair's_order": {"agree": 31, "disagree": 1, "too_close_to_tell": 4}}, "PBE0-D3(BJ) against ωB97M-V": {"on_each_member's_sign": {"agree": 9, "disagree": 0}, "on_each_pair's_order": {"agree": 33, "disagree": 0, "too_close_to_tell": 3}, "mean_difference": 1.48, "mean_absolute_difference_as_percent_of_the_mean_size": 2.5, "mean_absolute_difference_in_changes_between_members_as_percent_of_their_mean_size": 12.3}, "r²SCAN-D4 against ωB97M-V": {"on_each_member's_sign": {"agree": 9, "disagree": 0}, "on_each_pair's_order": {"agree": 32, "disagree": 1, "too_close_to_tell": 3}, "mean_difference": 1.32, "mean_absolute_difference_as_percent_of_the_mean_size": 3.7, "mean_absolute_difference_in_changes_between_members_as_percent_of_their_mean_size": 17.0}, "ωB97M(2) against ωB97M-V": {"on_each_member's_sign": {"agree": 9, "disagree": 0}, "on_each_pair's_order": {"agree": 32, "disagree": 0, "too_close_to_tell": 4}, "mean_difference": 0.0444, "mean_absolute_difference_as_percent_of_the_mean_size": 1.6, "mean_absolute_difference_in_changes_between_members_as_percent_of_their_mean_size": 7.2}, "CCSD(T) against ωB97M-V": {"on_each_member's_sign": {"agree": 9, "disagree": 0}, "on_each_pair's_order": {"agree": 33, "disagree": 0, "too_close_to_tell": 3}, "mean_difference": -9.97, "mean_absolute_difference_as_percent_of_the_mean_size": 3.9, "mean_absolute_difference_in_changes_between_members_as_percent_of_their_mean_size": 8.4}}}, {"quantity": "the length of the bond that breaks, in Å", "methods_and_checks": ["Relaxed in PBE0-D3(BJ), in the DFT code. On 33 measured gas-phase bond lengths, PBE0-D3(BJ) is off by a mean of 0.009 Å (0.5%), and passes the marks that were set beforehand."], "members": [{"member": "SbH (X = H)", "PBE0-D3(BJ)": 1.716}, {"member": "SbMe (X = Me)", "PBE0-D3(BJ)": 2.163}, {"member": "SbEt (X = Et)", "PBE0-D3(BJ)": 2.175}, {"member": "SbF (X = F)", "PBE0-D3(BJ)": 1.92}, {"member": "SbCl (X = Cl)", "PBE0-D3(BJ)": 2.338}, {"member": "SbBr (X = Br)", "PBE0-D3(BJ)": 2.485}, {"member": "SbI (X = I)", "PBE0-D3(BJ)": 2.682}, {"member": "Sb(NMe2) (X = NMe2, dimethylamido)", "PBE0-D3(BJ)": 2.015}, {"member": "Sb(OH) (X = OH, hydroxo)", "PBE0-D3(BJ)": 1.969}]}]}